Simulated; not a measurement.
{"series": "A free film of non-polar orthorhombic (Pbcn) HfO2 with (010) faces, 6 layers of cations thick, at its crystal's own lattice, with both faces ended alike", "what_changes": "the ending", "about": "These values are gathered from the members' own records, and the series may have further members that aren't given here. A pair of members is compared in the methods that have both. The methods disagree on it if two put it in opposite orders, each by more than any stated margin, and it's otherwise too close to tell if one is within that margin. Signs are counted likewise. A percentage is null where the mean size is within the margin. Agreement between methods doesn't show that they're right.", "quantities": [{"quantity": "the film's gap, in eV", "methods_and_checks": [{"for": ["bare"], "about": "Single points, in VASP unless another code is named, on r²SCAN+rVV10 structures that the learned potential PET-MAD searched, at 0 K with static nuclei. One-shot HSE06 is HSE06's energy and levels on r²SCAN+rVV10's orbitals, without self-consistency. The crystals' ionisation energies in HSE06, one-shot or self-consistent, against 9 from photoemission on oxides and GaN: 7% off on average (our mark is 10%), and 3 are too large in size; the changes between them are 71% off (mark 50%), and 24 of 27 go the right way. This missed our marks. A search with twice the effort, from another seed, found a lower form, by over 0.02 J/m², in 0 of 40 bare films that keep their phase. The largest gain was 0.00 J/m², or 0% of their mean surface energy. The records give the forms so found, but a film with no such start may have missed as much. One-shot gaps are wider than self-consistent ones by 10% in TiO2, 32% in CeO2, and within 5% of them in our other compounds that had both."}, {"for": ["1 × (H2O taken up) on each face", "2 × (H2O taken up) on each face"], "about": "Single points, in VASP unless another code is named, on r²SCAN+rVV10 structures that the learned potential PET-MAD searched, at 0 K with static nuclei. One-shot HSE06 is HSE06's energy and levels on r²SCAN+rVV10's orbitals, without self-consistency. The crystals' ionisation energies in HSE06, one-shot or self-consistent, against 9 from photoemission on oxides and GaN: 7% off on average (our mark is 10%), and 3 are too large in size; the changes between them are 71% off (mark 50%), and 24 of 27 go the right way. This missed our marks. A search with twice the effort, from another seed, found a lower form, by over 0.02 J/m², in 3 of 34 films with an ending or moved ions that keep their phase. The largest gain was 0.09 J/m², or 8% of their mean surface energy. The records give the forms so found, but a film with no such start may have missed as much. With hydrogen on the faces, the levels depend on which of several nearly tied arrangements is lowest. In 33 of our first 94 watered films with several forms, those within 0.1 eV of each other differed by over 0.5 eV in the vacuum's step, and by up to 1.9 eV, or 30% of an ionisation energy. One-shot gaps are wider than self-consistent ones by 10% in TiO2, 32% in CeO2, and within 5% of them in our other compounds that had both."}], "members": [{"member": "bare", "r²SCAN+rVV10": 4.66, "one-shot HSE06": 5.91, "HSE06": 5.79}, {"member": "1 × (H2O taken up) on each face", "note": "A film that we count as having left this phase is 0.27 J/m² lower in r²SCAN+rVV10. Any faces with which it leaves its phase are passed over, so its faces needn't be those that it has at other thicknesses.", "r²SCAN+rVV10": 4.78, "one-shot HSE06": 6.04, "HSE06": 5.91}, {"member": "2 × (H2O taken up) on each face", "note": "A film that we count as having left this phase is 0.18 J/m² lower in r²SCAN+rVV10. Any faces with which it leaves its phase are passed over, so its faces needn't be those that it has at other thicknesses.", "r²SCAN+rVV10": 5.36, "one-shot HSE06": 6.6, "HSE06": 6.49}], "agreement": {"margin": 0.05, "all methods": {"on_each_member's_sign": {"agree": 3, "disagree": 0}, "on_each_pair's_order": {"agree": 3, "disagree": 0}}, "one-shot HSE06 against r²SCAN+rVV10": {"on_each_member's_sign": {"agree": 3, "disagree": 0}, "on_each_pair's_order": {"agree": 3, "disagree": 0}, "mean_difference": 1.25, "mean_absolute_difference_as_percent_of_the_mean_size": 25.3, "mean_absolute_difference_in_changes_between_members_as_percent_of_their_mean_size": 2.9}, "HSE06 against r²SCAN+rVV10": {"on_each_member's_sign": {"agree": 3, "disagree": 0}, "on_each_pair's_order": {"agree": 3, "disagree": 0}, "mean_difference": 1.13, "mean_absolute_difference_as_percent_of_the_mean_size": 22.9, "mean_absolute_difference_in_changes_between_members_as_percent_of_their_mean_size": 0.0}}}, {"quantity": "the crystal's ionisation energy through the film's faces, as their mean, in eV", "methods_and_checks": [{"for": ["bare"], "about": "Single points, in VASP unless another code is named, on r²SCAN+rVV10 structures that the learned potential PET-MAD searched, at 0 K with static nuclei. One-shot HSE06 is HSE06's energy and levels on r²SCAN+rVV10's orbitals, without self-consistency. The crystals' ionisation energies in HSE06, one-shot or self-consistent, against 9 from photoemission on oxides and GaN: 7% off on average (our mark is 10%), and 3 are too large in size; the changes between them are 71% off (mark 50%), and 24 of 27 go the right way. This missed our marks. A search with twice the effort, from another seed, found a lower form, by over 0.02 J/m², in 0 of 40 bare films that keep their phase. The largest gain was 0.00 J/m², or 0% of their mean surface energy. The records give the forms so found, but a film with no such start may have missed as much. One-shot gaps are wider than self-consistent ones by 10% in TiO2, 32% in CeO2, and within 5% of them in our other compounds that had both."}, {"for": ["1 × (H2O taken up) on each face", "2 × (H2O taken up) on each face"], "about": "Single points, in VASP unless another code is named, on r²SCAN+rVV10 structures that the learned potential PET-MAD searched, at 0 K with static nuclei. One-shot HSE06 is HSE06's energy and levels on r²SCAN+rVV10's orbitals, without self-consistency. The crystals' ionisation energies in HSE06, one-shot or self-consistent, against 9 from photoemission on oxides and GaN: 7% off on average (our mark is 10%), and 3 are too large in size; the changes between them are 71% off (mark 50%), and 24 of 27 go the right way. This missed our marks. A search with twice the effort, from another seed, found a lower form, by over 0.02 J/m², in 3 of 34 films with an ending or moved ions that keep their phase. The largest gain was 0.09 J/m², or 8% of their mean surface energy. The records give the forms so found, but a film with no such start may have missed as much. With hydrogen on the faces, the levels depend on which of several nearly tied arrangements is lowest. In 33 of our first 94 watered films with several forms, those within 0.1 eV of each other differed by over 0.5 eV in the vacuum's step, and by up to 1.9 eV, or 30% of an ionisation energy. One-shot gaps are wider than self-consistent ones by 10% in TiO2, 32% in CeO2, and within 5% of them in our other compounds that had both."}], "members": [{"member": "bare", "r²SCAN+rVV10": 7.83, "one-shot HSE06": 8.58, "HSE06": 8.55}, {"member": "1 × (H2O taken up) on each face", "note": "A film that we count as having left this phase is 0.27 J/m² lower in r²SCAN+rVV10. Any faces with which it leaves its phase are passed over, so its faces needn't be those that it has at other thicknesses.", "r²SCAN+rVV10": 7.35, "one-shot HSE06": 8.09, "HSE06": 8.08}, {"member": "2 × (H2O taken up) on each face", "note": "A film that we count as having left this phase is 0.18 J/m² lower in r²SCAN+rVV10. Any faces with which it leaves its phase are passed over, so its faces needn't be those that it has at other thicknesses.", "r²SCAN+rVV10": 6.74, "one-shot HSE06": 7.49, "HSE06": 7.49}], "agreement": {"margin": 0.05, "all methods": {"on_each_member's_sign": {"agree": 3, "disagree": 0}, "on_each_pair's_order": {"agree": 3, "disagree": 0}}, "one-shot HSE06 against r²SCAN+rVV10": {"on_each_member's_sign": {"agree": 3, "disagree": 0}, "on_each_pair's_order": {"agree": 3, "disagree": 0}, "mean_difference": 0.747, "mean_absolute_difference_as_percent_of_the_mean_size": 10.2, "mean_absolute_difference_in_changes_between_members_as_percent_of_their_mean_size": 0.9}, "HSE06 against r²SCAN+rVV10": {"on_each_member's_sign": {"agree": 3, "disagree": 0}, "on_each_pair's_order": {"agree": 3, "disagree": 0}, "mean_difference": 0.733, "mean_absolute_difference_as_percent_of_the_mean_size": 10.0, "mean_absolute_difference_in_changes_between_members_as_percent_of_their_mean_size": 2.8}}}, {"quantity": "the mean surface stress, in N/m", "methods_and_checks": [{"for": ["bare"], "about": "Single points, in VASP unless another code is named, on r²SCAN+rVV10 structures that the learned potential PET-MAD searched, at 0 K with static nuclei. One-shot HSE06 is HSE06's energy and levels on r²SCAN+rVV10's orbitals, without self-consistency. It hasn't been checked against measurements. A search with twice the effort, from another seed, found a lower form, by over 0.02 J/m², in 0 of 40 bare films that keep their phase. The largest gain was 0.00 J/m², or 0% of their mean surface energy. The records give the forms so found, but a film with no such start may have missed as much."}, {"for": ["1 × (H2O taken up) on each face", "2 × (H2O taken up) on each face"], "about": "Single points, in VASP unless another code is named, on r²SCAN+rVV10 structures that the learned potential PET-MAD searched, at 0 K with static nuclei. One-shot HSE06 is HSE06's energy and levels on r²SCAN+rVV10's orbitals, without self-consistency. It hasn't been checked against measurements. A search with twice the effort, from another seed, found a lower form, by over 0.02 J/m², in 3 of 34 films with an ending or moved ions that keep their phase. The largest gain was 0.09 J/m², or 8% of their mean surface energy. The records give the forms so found, but a film with no such start may have missed as much."}], "members": [{"member": "bare", "r²SCAN+rVV10": 2.26}, {"member": "1 × (H2O taken up) on each face", "note": "A film that we count as having left this phase is 0.27 J/m² lower in r²SCAN+rVV10. Any faces with which it leaves its phase are passed over, so its faces needn't be those that it has at other thicknesses.", "r²SCAN+rVV10": 0.79}, {"member": "2 × (H2O taken up) on each face", "note": "A film that we count as having left this phase is 0.18 J/m² lower in r²SCAN+rVV10. Any faces with which it leaves its phase are passed over, so its faces needn't be those that it has at other thicknesses.", "r²SCAN+rVV10": 0.32}]}, {"quantity": "the mean surface energy of its two faces, against free H2O at 0 K, in J/m²", "methods_and_checks": ["Single points, in VASP unless another code is named, on r²SCAN+rVV10 structures that the learned potential PET-MAD searched, at 0 K with static nuclei. One-shot HSE06 is HSE06's energy and levels on r²SCAN+rVV10's orbitals, without self-consistency. r²SCAN+rVV10's adsorption energies of water, with no vibrations, against 10 heats measured on oxides' powders: 39% off on average (our mark is 25%), and 10 are too large in size; the changes between them are 59% off (mark 50%), and 26 of 33 go the right way. This missed our marks. r²SCAN+rVV10's adsorption energies of water and ammonia, with no vibrations, against 6 from thermal desorption off single faces of TiO2 and MgO: 24% off on average (our mark is 25%), and 5 are too large in size; the changes between them are 40% off (mark 50%), and 6 of 6 go the right way. This met our marks. r²SCAN+rVV10's surface energies with water, against 7 measured on powders: 62% off on average (our mark is 25%), and 0 are too large in size; the changes between them are 92% off (mark 50%), and 13 of 17 go the right way. This missed our marks. A search with twice the effort, from another seed, found a lower form, by over 0.02 J/m², in 3 of 34 films with an ending or moved ions that keep their phase. The largest gain was 0.09 J/m², or 8% of their mean surface energy. The records give the forms so found, but a film with no such start may have missed as much."], "members": [{"member": "1 × (H2O taken up) on each face", "note": "A film that we count as having left this phase is 0.27 J/m² lower in r²SCAN+rVV10. Any faces with which it leaves its phase are passed over, so its faces needn't be those that it has at other thicknesses.", "r²SCAN+rVV10": 0.706, "r²SCAN": 0.632, "PBEsol": 0.472, "LDA": 0.333, "one-shot HSE06": 0.679, "HSE06": 0.674}, {"member": "2 × (H2O taken up) on each face", "note": "A film that we count as having left this phase is 0.18 J/m² lower in r²SCAN+rVV10. Any faces with which it leaves its phase are passed over, so its faces needn't be those that it has at other thicknesses.", "r²SCAN+rVV10": -0.098, "r²SCAN": -0.135, "PBEsol": -0.219, "LDA": -0.506, "one-shot HSE06": -0.029, "HSE06": -0.034}], "agreement": {"margin": 0.02, "all methods": {"on_each_member's_sign": {"agree": 2, "disagree": 0}, "on_each_pair's_order": {"agree": 1, "disagree": 0}}, "r²SCAN against r²SCAN+rVV10": {"on_each_member's_sign": {"agree": 2, "disagree": 0}, "on_each_pair's_order": {"agree": 1, "disagree": 0}, "mean_difference": -0.0555, "mean_absolute_difference_as_percent_of_the_mean_size": 13.8, "mean_absolute_difference_in_changes_between_members_as_percent_of_their_mean_size": 4.6}, "PBEsol against r²SCAN+rVV10": {"on_each_member's_sign": {"agree": 2, "disagree": 0}, "on_each_pair's_order": {"agree": 1, "disagree": 0}, "mean_difference": -0.177, "mean_absolute_difference_as_percent_of_the_mean_size": 44.2, "mean_absolute_difference_in_changes_between_members_as_percent_of_their_mean_size": 14.1}, "LDA against r²SCAN+rVV10": {"on_each_member's_sign": {"agree": 2, "disagree": 0}, "on_each_pair's_order": {"agree": 1, "disagree": 0}, "mean_difference": -0.39, "mean_absolute_difference_as_percent_of_the_mean_size": 97.1, "mean_absolute_difference_in_changes_between_members_as_percent_of_their_mean_size": 4.4}, "one-shot HSE06 against r²SCAN+rVV10": {"on_each_member's_sign": {"agree": 2, "disagree": 0}, "on_each_pair's_order": {"agree": 1, "disagree": 0}, "mean_difference": 0.021, "mean_absolute_difference_as_percent_of_the_mean_size": 11.9, "mean_absolute_difference_in_changes_between_members_as_percent_of_their_mean_size": 11.9}, "HSE06 against r²SCAN+rVV10": {"on_each_member's_sign": {"agree": 2, "disagree": 0}, "on_each_pair's_order": {"agree": 1, "disagree": 0}, "mean_difference": 0.016, "mean_absolute_difference_as_percent_of_the_mean_size": 11.9, "mean_absolute_difference_in_changes_between_members_as_percent_of_their_mean_size": 11.9}}}, {"quantity": "the film's energy over the compound's usual crystal, against free H2O at 0 K, in meV per cation", "methods_and_checks": ["Single points, in VASP unless another code is named, on r²SCAN+rVV10 structures that the learned potential PET-MAD searched, at 0 K with static nuclei. One-shot HSE06 is HSE06's energy and levels on r²SCAN+rVV10's orbitals, without self-consistency. r²SCAN+rVV10's adsorption energies of water, with no vibrations, against 10 heats measured on oxides' powders: 39% off on average (our mark is 25%), and 10 are too large in size; the changes between them are 59% off (mark 50%), and 26 of 33 go the right way. This missed our marks. r²SCAN+rVV10's adsorption energies of water and ammonia, with no vibrations, against 6 from thermal desorption off single faces of TiO2 and MgO: 24% off on average (our mark is 25%), and 5 are too large in size; the changes between them are 40% off (mark 50%), and 6 of 6 go the right way. This met our marks. r²SCAN+rVV10's surface energies with water, against 7 measured on powders: 62% off on average (our mark is 25%), and 0 are too large in size; the changes between them are 92% off (mark 50%), and 13 of 17 go the right way. This missed our marks. A search with twice the effort, from another seed, found a lower form, by over 0.02 J/m², in 3 of 34 films with an ending or moved ions that keep their phase. The largest gain was 0.09 J/m², or 8% of their mean surface energy. The records give the forms so found, but a film with no such start may have missed as much."], "members": [{"member": "1 × (H2O taken up) on each face", "note": "A film that we count as having left this phase is 0.27 J/m² lower in r²SCAN+rVV10. Any faces with which it leaves its phase are passed over, so its faces needn't be those that it has at other thicknesses.", "r²SCAN+rVV10": 307.7, "r²SCAN": 260.3, "PBEsol": 258.4, "LDA": 273.2, "one-shot HSE06": 245.5, "HSE06": 244.4}, {"member": "2 × (H2O taken up) on each face", "note": "A film that we count as having left this phase is 0.18 J/m² lower in r²SCAN+rVV10. Any faces with which it leaves its phase are passed over, so its faces needn't be those that it has at other thicknesses.", "r²SCAN+rVV10": 94.4, "r²SCAN": 56.9, "PBEsol": 75.1, "LDA": 50.5, "one-shot HSE06": 57.7, "HSE06": 56.4}], "agreement": {"margin": 3.0, "all methods": {"on_each_member's_sign": {"agree": 2, "disagree": 0}, "on_each_pair's_order": {"agree": 1, "disagree": 0}}, "r²SCAN against r²SCAN+rVV10": {"on_each_member's_sign": {"agree": 2, "disagree": 0}, "on_each_pair's_order": {"agree": 1, "disagree": 0}, "mean_difference": -42.4, "mean_absolute_difference_as_percent_of_the_mean_size": 21.1, "mean_absolute_difference_in_changes_between_members_as_percent_of_their_mean_size": 4.6}, "PBEsol against r²SCAN+rVV10": {"on_each_member's_sign": {"agree": 2, "disagree": 0}, "on_each_pair's_order": {"agree": 1, "disagree": 0}, "mean_difference": -34.3, "mean_absolute_difference_as_percent_of_the_mean_size": 17.1, "mean_absolute_difference_in_changes_between_members_as_percent_of_their_mean_size": 14.1}, "LDA against r²SCAN+rVV10": {"on_each_member's_sign": {"agree": 2, "disagree": 0}, "on_each_pair's_order": {"agree": 1, "disagree": 0}, "mean_difference": -39.2, "mean_absolute_difference_as_percent_of_the_mean_size": 19.5, "mean_absolute_difference_in_changes_between_members_as_percent_of_their_mean_size": 4.4}, "one-shot HSE06 against r²SCAN+rVV10": {"on_each_member's_sign": {"agree": 2, "disagree": 0}, "on_each_pair's_order": {"agree": 1, "disagree": 0}, "mean_difference": -49.4, "mean_absolute_difference_as_percent_of_the_mean_size": 24.6, "mean_absolute_difference_in_changes_between_members_as_percent_of_their_mean_size": 12.0}, "HSE06 against r²SCAN+rVV10": {"on_each_member's_sign": {"agree": 2, "disagree": 0}, "on_each_pair's_order": {"agree": 1, "disagree": 0}, "mean_difference": -50.6, "mean_absolute_difference_as_percent_of_the_mean_size": 25.2, "mean_absolute_difference_in_changes_between_members_as_percent_of_their_mean_size": 11.9}}}, {"quantity": "the energy of the change from the bare film, against free H2O at 0 K, in eV for each (H2O taken up)", "methods_and_checks": ["Single points, in VASP unless another code is named, on r²SCAN+rVV10 structures that the learned potential PET-MAD searched, at 0 K with static nuclei. One-shot HSE06 is HSE06's energy and levels on r²SCAN+rVV10's orbitals, without self-consistency. r²SCAN+rVV10's adsorption energies of water, with no vibrations, against 10 heats measured on oxides' powders: 39% off on average (our mark is 25%), and 10 are too large in size; the changes between them are 59% off (mark 50%), and 26 of 33 go the right way. This missed our marks. r²SCAN+rVV10's adsorption energies of water and ammonia, with no vibrations, against 6 from thermal desorption off single faces of TiO2 and MgO: 24% off on average (our mark is 25%), and 5 are too large in size; the changes between them are 40% off (mark 50%), and 6 of 6 go the right way. This met our marks. r²SCAN+rVV10's surface energies with water, against 7 measured on powders: 62% off on average (our mark is 25%), and 0 are too large in size; the changes between them are 92% off (mark 50%), and 13 of 17 go the right way. This missed our marks. A search with twice the effort, from another seed, found a lower form, by over 0.02 J/m², in 3 of 34 films with an ending or moved ions that keep their phase. The largest gain was 0.09 J/m², or 8% of their mean surface energy. The records give the forms so found, but a film with no such start may have missed as much."], "members": [{"member": "1 × (H2O taken up) on each face", "note": "A film that we count as having left this phase is 0.27 J/m² lower in r²SCAN+rVV10. Any faces with which it leaves its phase are passed over, so its faces needn't be those that it has at other thicknesses.", "r²SCAN+rVV10": -1.65, "r²SCAN": -1.432, "PBEsol": -1.508, "LDA": -2.054, "one-shot HSE06": -1.172, "HSE06": -1.174}, {"member": "2 × (H2O taken up) on each face", "note": "A film that we count as having left this phase is 0.18 J/m² lower in r²SCAN+rVV10. Any faces with which it leaves its phase are passed over, so its faces needn't be those that it has at other thicknesses.", "r²SCAN+rVV10": -1.465, "r²SCAN": -1.326, "PBEsol": -1.304, "LDA": -1.695, "one-shot HSE06": -1.149, "HSE06": -1.151}], "agreement": {"margin": 0.03, "all methods": {"on_each_member's_sign": {"agree": 2, "disagree": 0}, "on_each_pair's_order": {"agree": 0, "disagree": 0, "too_close_to_tell": 1}}, "r²SCAN against r²SCAN+rVV10": {"on_each_member's_sign": {"agree": 2, "disagree": 0}, "on_each_pair's_order": {"agree": 1, "disagree": 0}, "mean_difference": 0.178, "mean_absolute_difference_as_percent_of_the_mean_size": 11.5, "mean_absolute_difference_in_changes_between_members_as_percent_of_their_mean_size": 42.7}, "PBEsol against r²SCAN+rVV10": {"on_each_member's_sign": {"agree": 2, "disagree": 0}, "on_each_pair's_order": {"agree": 1, "disagree": 0}, "mean_difference": 0.151, "mean_absolute_difference_as_percent_of_the_mean_size": 9.7, "mean_absolute_difference_in_changes_between_members_as_percent_of_their_mean_size": 10.3}, "LDA against r²SCAN+rVV10": {"on_each_member's_sign": {"agree": 2, "disagree": 0}, "on_each_pair's_order": {"agree": 1, "disagree": 0}, "mean_difference": -0.317, "mean_absolute_difference_as_percent_of_the_mean_size": 20.4, "mean_absolute_difference_in_changes_between_members_as_percent_of_their_mean_size": 94.1}, "one-shot HSE06 against r²SCAN+rVV10": {"on_each_member's_sign": {"agree": 2, "disagree": 0}, "on_each_pair's_order": {"agree": 0, "disagree": 0, "too_close_to_tell": 1}, "mean_difference": 0.397, "mean_absolute_difference_as_percent_of_the_mean_size": 25.5, "mean_absolute_difference_in_changes_between_members_as_percent_of_their_mean_size": 87.6}, "HSE06 against r²SCAN+rVV10": {"on_each_member's_sign": {"agree": 2, "disagree": 0}, "on_each_pair's_order": {"agree": 0, "disagree": 0, "too_close_to_tell": 1}, "mean_difference": 0.395, "mean_absolute_difference_as_percent_of_the_mean_size": 25.4, "mean_absolute_difference_in_changes_between_members_as_percent_of_their_mean_size": 87.6}}}]}